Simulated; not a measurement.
{"formula": "LiRhS2", "space_group": "P-3m1", "property": "relaxed structure and formation energy", "method": {"name": "r²SCAN", "program": "dft", "known_error": "On compounds other than oxides and halides in our tests, it missed measured formation enthalpies by 0.06 eV per atom and volumes by 1.6% on average. Its competing phases and elements may have used any of our builds. Put on one zero, their energies agreed within 0.13 meV per atom in nine of ten, but about one magnetic run in fifty ended in another state."}, "notes": ["A learned potential took the relaxation's first steps, and DFT finished it. No distortion of lower symmetry was looked for, except any that an order of spins or orbitals brings, so the crystal may be unstable against one.", "The hull is built from a list of measured and predicted phases of these elements, in the same method. Most of those were relaxed by a learned potential and then loosely by DFT, which in a few left the potential's cell as it was.", "In our tests the cohesive energies of 22 transition metals missed by 0.4 eV per atom on average, and a compound carries its elements' errors in proportion.", "The formation energy is relative to bcc Li, fcc Rh and orthorhombic S₈.", "Our list of phases has no other structure of this formula, so none was compared."], "values": {"formation_energy_eV_per_atom": -0.97, "energy_above_hull_meV_per_atom": 0, "cohesive_energy_eV_per_atom": 4.2, "band_gap_eV": 1.08, "gap_is_direct": false, "least_direct_gap_eV": 1.3, "density_g_per_cm3": 4.6, "volume_Å3_per_atom": 15.71, "magnetic_order": "none", "dimensions_of_bonding": 3, "is_polar": false, "nearest_neighbours_Å": {"Rh–S": 2.39, "Li–S": 2.63}, "neighbours": {"Li": "6 S at 2.63 Å and 2 Rh at 2.86 Å [LiS₆ octahedron, angles 85 to 95°]", "Rh": "6 S at 2.39 Å and 2 Li at 2.86 Å [RhS₆ octahedron, angles 84 to 96°]", "S": "3 Rh at 2.39 Å and 3 Li at 2.63 Å"}, "shortest_distances_of_other_pairs_Å": {"Li–Li": 3.56, "Rh–Rh": 3.56}, "lowest_mixture_of_other_formulas": [{"formula": "Rh2S3", "space_group": "Pbcn", "share_of_atoms": 0.625, "formation_energy_eV_per_atom": -0.626, "structure_is_from": "the Materials Project"}, {"formula": "Li2S", "space_group": "Fm-3m", "share_of_atoms": 0.375, "formation_energy_eV_per_atom": -1.511, "structure_is_from": "the Materials Project"}], "energy_above_that_mixture_meV_per_atom": -13}, "structure": {"cell": {"a": 3.562, "c": 5.719}, "sites": [["Li", "1a", 0, 0, 0], ["Rh", "1b", 0, 0, 0.5], ["S", "2d", "1/3", "2/3", 0.286]], "relaxed_in": "r²SCAN", "before_relaxation": {"source": "a calculated one, made by putting other elements into a structure from the Materials Project or the Crystallography Open Database and relaxing it with the learned potential PET-OMat", "space_group": "P-3m1", "cell": {"a": 3.593, "c": 5.682}, "sites": [["Li", "1a", 0, 0, 0], ["Rh", "1b", 0, 0, 0.5], ["S", "2d", "1/3", "2/3", 0.289]]}}, "notes_on_the_results": {"notes": ["Through its 6 S, Li shares faces with 2 Rh, edges with 6 Li, and corners with 12 Rh. Through its 6 S, Rh shares faces with 2 Li, edges with 6 Rh, and corners with 12 Li.", "The relaxed crystal is itself among the listed phases, one built by analogy with a form of LiCoS₂.", "No moments survive from a start with parallel spins.", "The band gap is indirect, from a point near k = (0.17, 0, 0.43) to a point near k = (0.28, 0.28, 0). The least direct gap lies at a point near k = (0.24, 0.01, 0.32). Here k is in the reciprocal axes of the conventional cell.", "At its size, the gap in r²SCAN is typically 20 to 40% too narrow, by our tests, and can be under half the real one."]}, "run_times": {"relaxation_and_ground_state": ["r²SCAN single point, 2 runs (4 atoms): 5 s (756 k-points) and 6 s (196 k-points, spin-polarised) on 4 vCPUs (Intel Xeon).", "r²SCAN relaxation (4 atoms, 196 k-points, 6 steps): 6 s on 4 vCPUs (Intel Xeon 6975P-C).", "r²SCAN single point with band energies, 3 runs (4 atoms, 196 k-points): from 4 s (bands at 78 k-points) to 7 s (bands at 119 k-points) on 4 vCPUs, summing to 15 s.", "Together these used 2.1 vCPU-minutes."]}}